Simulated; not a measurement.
{"formula": "K5U2O4F9", "space_group": "C2/c", "property": "electric field gradients and quadrupole couplings", "method": {"name": "r²SCAN", "program": "dft", "known_error": "In our tests on 74 crystals, 83 quadrupole couplings of various elements lay typically 10% from the measured ones, and within 25% four times in five, though small ones can be far off."}, "notes": ["The gradients are for atoms at rest. Vzz is the tensor's principal value of largest size. A coupling is the size of eQVzz/h, for the isotope's tabulated quadrupole moment Q (Stone, IAEA, INDC(NDS)-0833, 2021). A site's number counts its element's sites in the structure's order. The gradients are calculated with harder PAW data than usual, which can change the gradients at elements other than U by about a tenth.", "Spin–orbit coupling is left out, which can move the gradients at and beside U. In our tests it moved some heavy elements' by next to nothing, and Bi's in Bi₂Se₃ by over half.", "The remaining notes are on the crystal's structure and ground state.", "Where empty 5f levels set the gap, that in r²SCAN can be far narrower than a hybrid functional's, and we haven't tested it against measurement.", "With spin–orbit coupling a gap in r²SCAN is usually too narrow, so it needn't be nearer the real one than the gap without."], "caution": "Some of these results are doubtful; see the notes after them.", "structure": {"cell": {"a": 19.697, "b": 6.09, "c": 11.56, "beta": 101.57}, "sites": [["K", "4c", 0.25, 0.25, 0], ["K", "8f", 0.0223, 0.2459, 0.9173], ["K", "8f", 0.1809, 0.2566, 0.633], ["U", "8f", 0.1126, 0.2405, 0.284], ["O", "8f", 0.0801, 0.4964, 0.7216], ["O", "8f", 0.1437, 0.0231, 0.8476], ["F", "4e", 0, 0.0825, 0.25], ["F", "8f", 0.0659, 0.3272, 0.4404], ["F", "8f", 0.089, 0.0667, 0.1087], ["F", "8f", 0.198, 0.3904, 0.4195], ["F", "8f", 0.2043, 0.2949, 0.1971]], "relaxed_in": "r²SCAN", "starting_structure": "a calculated one from the Materials Project"}, "values": {"sites": {"K1": {"Vzz_1e21_V_per_m2": 2.44, "asymmetry": 0.65, "isotope": "39K", "quadrupole_coupling_size_MHz": 3.56, "highest_NQR_line_MHz": 1.9}, "K2": {"Vzz_1e21_V_per_m2": -0.84, "asymmetry": 0.32, "isotope": "39K", "quadrupole_coupling_size_MHz": 1.23, "highest_NQR_line_MHz": 0.626}, "K3": {"Vzz_1e21_V_per_m2": 1.21, "asymmetry": 1.0, "isotope": "39K", "quadrupole_coupling_size_MHz": 1.76, "highest_NQR_line_MHz": 1.01}, "U": {"Vzz_1e21_V_per_m2": 95.2, "asymmetry": 0.3, "Vzz_axis": "towards a neighbouring O"}, "O1": {"Vzz_1e21_V_per_m2": 1.58, "asymmetry": 0.16, "isotope": "17O", "quadrupole_coupling_size_MHz": 0.977, "highest_NQR_line_MHz": 0.292}, "O2": {"Vzz_1e21_V_per_m2": 1.47, "asymmetry": 0.4, "isotope": "17O", "quadrupole_coupling_size_MHz": 0.908, "highest_NQR_line_MHz": 0.264}, "F1": {"Vzz_1e21_V_per_m2": 5.04, "asymmetry": 0.73}, "F2": {"Vzz_1e21_V_per_m2": 3.62, "asymmetry": 0.23}, "F3": {"Vzz_1e21_V_per_m2": 3.41, "asymmetry": 0.07}, "F4": {"Vzz_1e21_V_per_m2": 3.74, "asymmetry": 0.16}, "F5": {"Vzz_1e21_V_per_m2": 3.55, "asymmetry": 0.3}}}, "ground_state": {"method": "r²SCAN", "program": "dft", "energy_above_hull_meV_per_atom": 0, "magnetic_order": "none"}, "notes_on_the_results": {"notes": ["Where the asymmetry is near 1, Vzz's sign and axis say little.", "The remaining notes are on the crystal's structure and ground state.", "Learned potentials relaxed some other structures of this formula and put them higher, and DFT didn't calculate them, so one may still be lower.", "The ground state's band edges weren't searched for again with spin–orbit coupling, so its gap with that may be too wide."]}, "run_times": {"this_property": ["r²SCAN single point with electric field gradients (40 atoms, 60 k-points, 800 eV cutoff): 85 s on 16 vCPUs (AMD EPYC)."]}}